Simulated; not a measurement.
{"what": "Modifying a surface, as before an etch: O replaced by 2 F, on bare α-quartz SiO₂(0001), closed by siloxane bridges", "coverage": "5 exchanges in the cell, which is 3.5 per nm², or 5/7 for each (1×1) cell of the unreconstructed face", "series": "The coverage changes, through 1, 2, 4, 5, 7 and 10 in the cell.", "method": "Plane-wave PAW DFT in our DFT code, with a smooth cutoff centred on 570 eV, a Γ-centred 2×2 mesh, a dipole correction, and Gaussian smearing of 0.02 eV, extrapolated to zero. Slabs and gases were relaxed in r²SCAN+rVV10. RPBE, rev-vdW-DF2 and HSE06 are single points on the r²SCAN+rVV10 structures and lattice, and of those only rev-vdW-DF2 has dispersion. The cell keeps the untreated lattice, so a modified layer can be strained. Energies have no zero-point, thermal or spin–orbit terms, and none is a barrier. Each slab's energy had a search for lower electronic states, spin-polarised ones included (a lighter one in HSE06). Each gas is the lowest of a few shapes, in each functional's own lowest spin, which needn't be the measured ground state.", "starting_surface": "H₁₄O₇₇Si₃₅, over 143.6 Å². The slab was cut from the bulk crystal, with five planes of Si. Its lowest layers are held at the bulk's places, and their cut bonds are capped with OH. Its top was annealed with the learned potential PET-MAD-S 1.6, and r²SCAN+rVV10 then chose among several forms. Its highest filled level lies at its back.", "search": "Basin hopping with short anneals, on the learned potentials PET-MAD-XS and PET-MAD-S (1.6), which have no spin, tried 8,607 structures, with the added atoms on the surface, in its bonds and beneath it. From the lowest, 200 more were tried on another learned potential. The lowest structures at a neighbouring coverage (after a further search) and with other added elements were also tried here, first on a learned potential. The structure shown was missed by this coverage's own search, and found by a further search from a neighbouring coverage's lowest. The surface's own atoms could move, but none was added or lost beyond the exchange, which fixes only the net composition. A structure didn't count if a molecule had come off, if two like added atoms had bonded, if one lay among the held atoms, or if it stood over 6 Å above the starting top. DFT calculated 21 of them and relaxed 9, with PET-MAD-S choosing the optimiser's steps. The lowest in this cell needn't be the real surface's form, nor one that it can reach.", "known_errors": "This surface's values haven't been checked against measurements. On elemental metals, r²SCAN+rVV10 overbound 14 measured adatoms by a mean 12% of their bonds (0.41 eV), and RPBE erred by 5%. Against nine measured enthalpies of reactions among main-group gases, the bare electronic energies were off by a mean 2% (0.16 eV) in r²SCAN+rVV10, 8% in RPBE, 5% in rev-vdW-DF2 and 2% in HSE06. Against four of tungsten's fluorides, which also lack spin–orbit coupling, r²SCAN+rVV10 overbound by a mean 7% (0.9 eV). Removal energies haven't been checked against measurements, and aren't etch rates. They can jump by several eV between coverages, with how well the hole heals. Of about 1,600 whose remaining atoms another calculation also reached, a fifth were over 10% lower with the rest in its lowest known form. RPBE's removal energies can be far below the others'. In one test each on Si, TiN and HfO₂, relaxing the slabs in RPBE at its own volume raised them by 1, 5 and 19% (up to 0.65 eV), which closed under a fifth of that difference. A second search, twice as hard and from another seed, ended over 0.05 eV a cell above or below the first in 3 of 78 plain overlayers, and in 33 of 76 rebuilt layers. Those 33 differed by a median 3% of the mean reaction energy (0.04 eV), and four by over 10%. On the same structures and one k-point, VASP differed from our DFT code by a mean 0.7% in both 173 reaction energies (0.01 eV) and 100 removal energies (0.03 eV). Lower structures can still have been missed. A rebuilt layer's shift of levels depends on the structure that its search ended in, which all the methods share. In 76 such layers a second search moved it by a mean 22% (0.24 eV) in r²SCAN+rVV10, and by up to 2 eV, with a change of sign. It moved 78 plain overlayers' shifts by a mean 4%, and seven of those by 0.05 to 0.5 eV.", "lowest_structure_in_r²SCAN+rVV10": "Back bonds broken in the cell, besides those of the atoms that were exchanged: 12. Added atoms that lie beneath a neighbour: 0. Atoms other than H, N, O, S and halogens that lie over 1.2 Å from the starting places that they best match: 12 Si (up to 3.1 Å; 1 lifted by over 1.5 Å, and at most 1.8). With so many moved, another matching of the atoms could give far fewer broken and new bonds. New bonds among the surface's own atoms: 12 Si–O.", "reaction_energies_eV (negative is downhill)": [{"reaction": "O(surface) + 2 HF(g) → 2 F(surface) + H₂O(g)", "mean_from_the_starting_surface": {"r²SCAN+rVV10": -1.66, "RPBE": -1.57, "rev-vdW-DF2": -1.59, "HSE06": -1.51}, "methods_on_its_sign": "they agree", "mean_from_4_to_5_in_the_cell": {"r²SCAN+rVV10": -1.66, "RPBE": -1.32, "rev-vdW-DF2": -1.65, "HSE06": -1.23}}, {"reaction": "O(surface) + F₂(g) → 2 F(surface) + 1/2 O₂(g)", "mean_from_the_starting_surface": {"r²SCAN+rVV10": -4.8, "RPBE": -4.6, "rev-vdW-DF2": -4.58, "HSE06": -4.71}, "methods_on_its_sign": "they agree"}], "taking_off_an_atom": {"about": "The energy to take one atom of the surface into the gas, alone or with ligands from within 5 Å. PET-MAD-S ranked up to 12 unlike atoms that have enough within that reach, mostly with only their own and the nearest others, and DFT relaxed what the easiest of those left behind. That had no further search, so each value is an upper bound on its reaction's energy in this cell. A lone atom was taken from a modified site. Bonds and moves are net changes, since a like atom can drop into the hole. Only these products were tried.", "from_this_surface": [{"leaves_as": "SiF₄(g)", "its_unpaired_electrons_in_r²SCAN+rVV10": 0, "energy_eV": {"r²SCAN+rVV10": 4.41, "RPBE": 3.34, "rev-vdW-DF2": 3.93, "HSE06": 4.01}, "methods_on_the_sign": "they agree", "bonds_cut": {"Si–O": 2, "Si–F": 4}, "net_bonds_gained_by_the_rest": {"Si–O": 2, "Si–F": 1}, "its_ligands": "It had 2 of its 4 ligands, but by the net change it left 1 of those behind, and took 3 from other atoms.", "atoms_tried": 10, "largest_move_of_the_rest_Å": 2.72}]}, "the_modified_layer": {"about": "All in r²SCAN+rVV10, as means over each group. For the surface's own atoms, two numbers are the values before and after the modification. Bonds are judged by distance. A back bond joins two of the starting surface's atoms, other than H and terminal groups, and counts as broken once it's 25% longer or another atom has gone into it. ICOHP (more negative for a stronger covalent bond, and not a bond energy) and the bond order ICOBI come from our DFT code's own, still provisional projection, and compare only between bonds of the same elements. Bader's charges are left out where their basins are in doubt. Löwdin's depend on the projection, and show only trends.", "added_atoms": [{"atoms": "10 F, bonded to 1 Si", "height_over_those_Å": 1.01, "Bader_charge_e": -0.86, "Löwdin_charge_e": -0.47, "F–Si": {"length_Å": 1.569, "ICOHP_eV": -9.2, "ICOBI": 0.69}}], "lowest_and_highest_added_atom_over_the_starting_top_Å": [-2.71, 2.45], "mean_distance_to_the_nearest_like_added_atom_Å": {"F": 3.7}, "the_surface's_atoms": [{"atoms": "7 Si, bonded to 1 F of the added atoms", "rise_Å": 0.41, "Bader_charge_e": [3.35, 3.37], "change_of_Löwdin_charge_e": 0.09, "back_bonds_an_atom": {"before": 4.0, "kept": 2.4, "broken": 0.9, "lost_in_the_exchange": 0.7, "new": {"O": 0.6}}, "kept_back_bonds": {"to": "O", "length_Å": [1.608, 1.608], "ICOHP_eV": [-9.12, -9.17], "ICOBI": [0.758, 0.765]}}, {"atoms": "1 lifted Si, bonded to 1 F of the added atoms", "rise_Å": 1.83, "Bader_charge_e": [3.35, 3.36], "change_of_Löwdin_charge_e": 0.11, "back_bonds_an_atom": {"before": 4.0, "kept": 3.0, "broken": 1.0}, "kept_back_bonds": {"to": "O", "length_Å": [1.606, 1.625], "ICOHP_eV": [-9.12, -8.83], "ICOBI": [0.757, 0.748]}}, {"atoms": "1 Si, bonded to 2 F of the added atoms", "rise_Å": 1.07, "Bader_charge_e": [3.35, 3.38], "change_of_Löwdin_charge_e": 0.17, "back_bonds_an_atom": {"before": 4.0, "kept": 1.0, "broken": 1.0, "lost_in_the_exchange": 2.0, "new": {"O": 1.0}}, "kept_back_bonds": {"to": "O", "length_Å": [1.6, 1.61], "ICOHP_eV": [-9.26, -9.14], "ICOBI": [0.771, 0.781]}}], "broken_back_bonds_in_the_cell": 12}, "levels_eV": {"about": "The edges are the highest filled and lowest empty levels on the mesh, from the vacuum over the top face. The whole slab's are often states of its untreated back, so the upper half's take only levels with a third or more of their weight above about the starting slab's middle, and can jump by 1 eV or more as a level crosses that share. They are a thin slab's, which may be surface states, and aren't the bulk's ionisation energy or electron affinity.", "edges": {"r²SCAN+rVV10": {"before": {"whole_slab": [-8.75, -2.26], "upper_half": [-8.84, -1.56]}, "after": {"whole_slab": [-9.23, -2.71], "upper_half": [-9.39, -2.03]}}, "HSE06": {"before": {"whole_slab": [-9.69, -1.99], "upper_half": [-9.74, -1.36]}, "after": {"whole_slab": [-10.19, -2.49], "upper_half": [-10.32, -1.87]}}}, "rise_of_the_vacuum_level_over_the_held_atoms'_potential": {"r²SCAN+rVV10": 0.49, "RPBE": 0.5, "rev-vdW-DF2": 0.48, "HSE06": 0.52}}, "other_structures": {"others_that_r²SCAN+rVV10_relaxed_to_within_0.01_to_0.2_eV_a_cell": 3, "some_with_other_sites_or_bonds (which needn't be the next lowest)": [{"r²SCAN+rVV10_energy_above_this_one_eV_a_cell": 0.14, "added_atoms": "10 F bonded to 1 Si. Broken bonds of the surface's own: 14. New ones: 14."}, {"r²SCAN+rVV10_energy_above_this_one_eV_a_cell": 0.32, "added_atoms": "10 F bonded to 1 Si. Broken bonds of the surface's own: 0."}]}, "structure": {"about": "Relaxed in r²SCAN+rVV10, in Cartesian Å, and without its 42 deepest atoms.", "cell": [[12.878, 0.0, 0.0], [-6.439, 11.153, 0.0], [0.0, 0.0, 27.0]], "added": ["F 11.33 2.16 12.38", "F 5.80 3.01 11.81", "F 5.19 7.14 11.76", "F -4.62 10.58 11.70", "F 0.00 9.26 11.51", "F 9.24 6.17 11.46", "F -3.02 8.90 10.66", "F 9.66 0.68 8.91", "F 4.10 4.90 7.36", "F 4.88 0.13 7.23"], "others": ["O 0.26 3.78 11.39", "Si -1.15 3.00 11.14", "O -2.32 4.07 10.82", "O 1.39 7.37 10.40", "Si -3.93 10.15 10.37", "O 2.26 2.42 10.36", "Si 5.77 3.49 10.32", "O 5.45 5.07 10.29", "Si -2.89 5.46 10.27", "Si 5.25 6.67 10.27", "Si 1.40 3.77 10.23", "O 2.39 5.03 10.21", "Si 0.67 8.79 10.18", "O -0.92 2.02 9.85", "O 3.47 0.18 9.85", "O 1.79 9.85 9.74", "O -1.72 6.40 9.70", "O 7.23 3.26 9.65", "O 6.42 7.50 9.53", "O 3.88 7.05 9.52", "O 4.72 2.57 9.50", "Si 2.37 6.47 9.48", "Si 3.35 1.73 9.39", "O -5.07 9.76 9.30", "O 8.91 5.23 9.08", "O -0.45 8.62 9.02", "O 0.62 3.80 8.79", "Si 6.84 8.71 8.54", "Si -1.39 7.42 8.48", "Si 7.86 4.17 8.47", "Si 2.27 10.67 8.45", "Si -0.46 2.63 8.42", "O 5.56 9.52 7.96", "O 1.87 6.46 7.95", "O -2.73 8.06 7.87", "O 2.83 1.78 7.86", "O 7.40 0.17 7.78", "O 6.65 4.95 7.74", "O -1.73 3.32 7.73", "O 0.24 1.58 7.41", "O 3.03 9.73 7.38", "O 8.56 3.26 7.34", "O -0.67 6.57 7.31", "O 7.60 8.08 7.27", "Si 4.50 9.44 6.74", "Si 1.72 1.47 6.74", "Si 0.82 6.28 6.73", "Si -3.80 7.85 6.68", "Si 5.49 4.66 6.66", "Si 9.99 3.06 6.65", "Si -0.12 11.04 6.63", "O -4.62 11.13 6.12", "O 5.49 3.15 6.12", "O 9.15 6.34 6.10", "O 4.54 7.95 6.09", "O -0.08 9.54 6.08", "O 0.87 4.81 6.07", "O 10.02 1.56 6.07", "O 4.81 10.50 5.55", "O 1.16 7.33 5.54", "O 1.97 2.51 5.52", "O -3.48 8.87 5.47", "O 5.70 5.68 5.44", "O 10.28 4.08 5.43", "O 6.62 0.89 5.42", "Si -3.97 10.30 4.89", "Si 1.54 3.93 4.89", "Si 0.63 8.71 4.89", "Si 6.14 2.33 4.89", "Si 5.22 7.11 4.89", "Si 10.74 0.74 4.89", "Si -3.05 5.52 4.89", "O -2.71 11.10 4.29", "O 2.81 4.72 4.29", "O 1.89 9.50 4.29", "O 7.41 3.13 4.29", "O 6.49 7.91 4.29", "O -0.87 1.54 4.29", "O -1.79 6.32 4.29"]}, "run_times": ["r²SCAN+rVV10 relaxation of the starting surface in our DFT code, with other functionals' single points (126 atoms): 661 s on 16 vCPUs (AMD EPYC).", "r²SCAN+rVV10 relaxations of a gas in our DFT code, with other functionals' single points, 5 runs (2 to 5 atoms): 69 to 1,851 s each on 8 vCPUs (AMD EPYC).", "relaxations with the treatment undone, on the learned potential PET-MAD-S (1.6): 182 s on 16 vCPUs (AMD EPYC 9755).", "HSE06 single points in our DFT code, from r²SCAN+rVV10's states (126 atoms): 1,270 s on 32 vCPUs (Intel Xeon).", "basin hopping on the learned potentials PET-MAD-XS and PET-MAD-S (1.6), 3 runs (131 atoms): 2,464 to 3,737 s each on 16 vCPUs (AMD EPYC).", "random changes to structures, with no calculation: 9 s on 4 vCPUs (AMD EPYC).", "relaxations with a learned potential, and not DFT, 5 runs (131 atoms): 1 to 24 s each on one shared H100.", "r²SCAN+rVV10 relaxations of a coverage's candidates in our DFT code, with other functionals' single points, 2 runs (131 atoms): 1,080 to 3,217 s each on 16 vCPUs (Intel Xeon, Intel Xeon 6975P-C).", "r²SCAN+rVV10 relaxations of the surfaces that products leave behind, in our DFT code, with other functionals' single points (126 atoms): 535 s on 16 vCPUs (AMD EPYC).", "HSE06 single points in our DFT code, from r²SCAN+rVV10's states (131 atoms): 65 s on one H100."]}